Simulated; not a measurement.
{"material": "amorphous SiO₂/largely crystalline HfO₂ with an oxide layer of Cs, at 3.6×10¹⁴ cations/cm²", "family": "thinner and thicker dipole layers between amorphous silica and largely crystalline hafnia", "design": {"dopant": "Cs", "codopant": null, "share": 50, "cations": 4}, "added_cations_1e14_per_cm2": {"Cs": 3.63}, "method": "Learned potentials made this structure. NEP89 quenched the two films, and PET-MAD relaxed them, and then, with every mass set to 25 u, melted the middle of the stack at 5000 K, held it at 3200 K for 4.5 ps, cooled it to 1400 K in 9 ps and then to 100 K, and relaxed it. r²SCAN at 500 eV (PAW, Γ point, dipole correction) then relaxed it for up to 12 steps, towards 0.12 eV/Å. Atoms tagged 0 stayed where the potentials put them, and those tagged 2 moved as one body. The undoped stacks' and crystalline oxides' values were calculated beforehand in the DFT code, with the same PAW files. A threshold shift is the vacuum step of a blank, which is the same stack with a layer of HfO₂, less this stack's. The blank's layer has as many cations as this one. What HSE06 adds to the blank is taken from a blank with eight. No cell was tested for whether bonds still join the silica to the hafnia.", "check_against_measurements": "At this dose the method failed its check. With La, Al and Y, mean shifts from the blank were 0.165 V off, where predicting no shift gives 0.166, though the three came out in the measured order. From the stack with no layer, which wasn't the check's zero, they were 0.05 V off. The measured values were interpolated or scaled from other doses, and the other elements and quantities are unchecked at this one. No measured shift was compared for Cs.", "limits": "There is no silicon channel, gate metal or fixed charge, and the layer was put at the interface by hand. The potentials have no explicit long-range electrostatics. PET-MAD's energies favour large dipoles more than r²SCAN's do, so it probably exaggerates differences between layers. The slab's free faces can set its gap. The melt's height is fixed by an assumed volume for each oxide, which the added thickness mostly repeats.", "note": "This is one small glass. Its step scatters from glass to glass by 0.6 to 1.2 V, depending on the layer, so only the mean of many is a prediction. A state's shares are as the DFT code divides it among the atoms, and another division would give other shares.", "zero_of_the_shifts": "The blank only adds HfO₂ to HfO₂, which should shift nothing, yet its vacuum step lies 0.21 ± 0.05 V from that of the stack with no layer, for an unknown cause. So the zero of these shifts is unsure by about that much, and those from the blank were mostly more negative than the measured ones.", "threshold_shift_of_all_cells_V": {"mean": -1.535, "standard_error": 0.116, "cells": 126, "mean_from_the_stack_with_no_layer": -1.317}, "r2SCAN": {"vacuum_step_hafnia_less_silica_eV": 1.349, "slab_gap_eV": 2.84, "highest_filled_state_shares": {"Si": 0.0, "O": 0.96, "Hf": 0.04, "Cs": 0.0}, "lowest_empty_state_shares": {"Si": 0.33, "O": 0.66, "Hf": 0.0, "Cs": 0.01}, "threshold_shift_V": -2.67, "largest_force_left_eV_per_angstrom": 0.11, "dopants": {"Cs": {"effective_coordination_number": 6.93, "oxygen_bond_angstrom": 3.111, "share_of_its_oxygens_on_Si": 0.71, "share_of_its_oxygens_on_Hf": 0.39}}, "Si_O_Si_bridges": 45, "oxygens_on_one_Si": 6, "O_O_bonds": 0}, "structure_from_the_learned_potentials": {"cell_angstrom": [10.5, 10.5, 29.0], "elements": "Si Si O O O O Si Si O Si Si Si O O Si O O O O O Si Si Si O Si Si O O Si Si O Si O O O O O Si Si O O O O O O O O O O O Si O Si O O O Si O O O Si O O O O O O O O Si Si O O O O O Hf Hf Hf O O O Hf O O O O O Hf O Hf O Hf O O O O Hf O O Hf O Hf Hf Hf O O Hf Hf O Hf O O O O O Hf O O O O O Hf Hf Hf O Hf O Hf O O O O O O Hf O O O O O Hf O Hf O Cs Cs Cs Cs O", "tags": "111011101000100000101010100111110001000011100110010010100101111001100101112111111212122221212121122212221112112222121112212121122211112222221121111111", "positions_angstrom": [[1.931, 0.466, 12.619], [8.144, 1.037, 9.436], [1.822, 5.717, 9.791], [2.651, 1.291, 7.483], [3.468, 7.728, 13.482], [8.428, 9.669, 12.542], [4.617, 7.788, 12.453], [8.625, 1.405, 6.374], [7.278, 6.112, 15.728], [2.862, 2.906, 7.414], [1.826, 6.92, 8.767], [10.411, 3.842, 6.324], [5.428, 6.348, 12.419], [6.499, 3.457, 7.647], [7.624, 4.631, 7.691], [4.256, 3.054, 6.492], [7.015, 5.874, 6.867], [8.949, 10.359, 5.951], [5.965, 8.767, 12.631], [7.37, 8.236, 5.826], [9.261, 0.521, 12.186], [3.783, 0.12, 7.521], [2.872, 4.565, 10.141], [3.461, 9.398, 6.49], [7.488, 8.353, 12.216], [7.291, 8.768, 9.032], [8.755, 1.414, 8.017], [10.361, 3.633, 13.72], [8.987, 3.459, 12.969], [7.765, 3.883, 10.467], [8.551, 1.845, 12.884], [5.193, 4.909, 11.813], [2.096, 7.242, 5.62], [6.136, 8.044, 8.142], [7.091, 1.838, 5.888], [4.447, 3.83, 12.79], [9.135, 4.276, 7.237], [0.604, 6.722, 6.108], [6.324, 7.329, 6.678], [3.176, 3.6, 8.872], [2.574, 1.955, 12.582], [0.305, 0.432, 12.612], [7.413, 2.363, 9.996], [7.843, 4.937, 9.255], [9.776, 2.42, 5.742], [7.53, 8.139, 10.552], [1.722, 8.309, 9.626], [1.421, 3.504, 6.907], [3.222, 7.095, 7.943], [9.09, 3.922, 11.394], [3.409, 7.758, 6.465], [8.639, 8.682, 8.073], [8.168, 5.985, 14.402], [4.869, 7.239, 5.956], [4.086, 8.227, 10.926], [10.0, 7.893, 5.843], [8.78, 8.806, 6.424], [2.424, 10.257, 11.235], [7.026, 10.352, 9.28], [6.555, 4.178, 11.459], [2.842, 3.503, 12.906], [7.96, 4.454, 13.771], [2.192, 4.151, 11.56], [5.224, 0.85, 7.296], [3.758, 9.966, 8.982], [2.46, 4.007, 14.385], [4.347, 5.109, 10.456], [0.204, 5.249, 5.487], [0.657, 6.54, 7.725], [3.007, 9.173, 10.187], [5.748, 2.313, 6.775], [9.239, 0.641, 10.553], [3.636, 0.157, 16.544], [6.32, 2.632, 19.894], [7.859, 2.509, 23.507], [9.089, 2.124, 19.105], [7.131, 5.819, 17.853], [4.773, 4.101, 19.326], [10.306, 7.827, 19.322], [3.72, 5.881, 19.223], [9.019, 9.966, 18.888], [2.61, 6.014, 23.501], [4.743, 7.543, 19.45], [10.301, 2.512, 23.45], [1.011, 2.523, 19.872], [7.861, 6.008, 23.502], [2.603, 9.513, 23.505], [10.255, 7.765, 21.494], [9.006, 7.761, 23.08], [8.301, 9.086, 16.063], [6.419, 9.509, 21.98], [1.449, 0.522, 17.862], [9.007, 0.758, 23.082], [8.613, 4.717, 18.427], [7.532, 4.256, 21.691], [3.753, 9.225, 19.139], [6.704, 0.549, 17.638], [3.753, 0.76, 23.08], [5.005, 0.759, 21.496], [7.534, 0.757, 21.694], [3.382, 0.526, 18.43], [5.006, 7.758, 21.493], [3.753, 7.762, 23.077], [3.756, 4.261, 23.082], [7.395, 1.056, 19.385], [6.59, 9.583, 19.846], [0.658, 4.11, 17.302], [1.17, 6.014, 21.974], [9.828, 7.862, 16.171], [5.678, 4.481, 17.615], [6.419, 6.008, 21.979], [7.533, 7.76, 21.692], [5.005, 4.26, 21.497], [10.257, 0.76, 21.494], [0.908, 9.447, 19.935], [10.302, 6.013, 23.447], [10.325, 4.126, 19.158], [8.644, 7.437, 18.132], [3.828, 2.447, 18.755], [2.283, 7.765, 21.686], [2.284, 0.764, 21.689], [5.92, 7.671, 17.772], [6.418, 2.506, 21.98], [0.085, 0.754, 19.348], [1.167, 9.514, 21.975], [6.302, 6.006, 19.813], [7.349, 9.13, 17.799], [10.297, 9.514, 23.45], [1.17, 2.513, 21.977], [2.608, 2.513, 23.506], [9.711, 6.246, 14.913], [0.714, 7.827, 17.6], [0.846, 1.64, 15.458], [0.621, 8.957, 15.214], [5.044, 9.509, 23.448], [9.006, 4.258, 23.078], [5.05, 2.509, 23.454], [5.052, 6.013, 23.453], [7.855, 9.51, 23.513], [2.284, 4.262, 21.691], [0.529, 5.982, 19.783], [0.825, 3.525, 15.453], [10.256, 4.259, 21.492], [1.777, 10.45, 15.774], [2.572, 10.366, 13.926], [0.804, 7.192, 12.558], [5.381, 1.016, 11.78], [5.735, 2.356, 15.657], [3.427, 6.675, 16.142], [7.999, 7.086, 13.116]]}, "structure_after_r2SCAN": {"cell_angstrom": [10.5, 10.5, 29.0], "elements": "Si Si O O O O Si Si O Si Si Si O O Si O O O O O Si Si Si O Si Si O O Si Si O Si O O O O O Si Si O O O O O O O O O O O Si O Si O O O Si O O O Si O O O O O O O O Si Si O O O O O Hf Hf Hf O O O Hf O O O O O Hf O Hf O Hf O O O O Hf O O Hf O Hf Hf Hf O O Hf Hf O Hf O O O O O Hf O O O O O Hf Hf Hf O Hf O Hf O O O O O O Hf O O O O O Hf O Hf O Cs Cs Cs Cs O", "tags": "111011101000100000101010100111110001000011100110010010100101111001100101112111111212122221212121122212221112112222121112212121122211112222221121111111", "positions_angstrom": [[1.952, 0.455, 12.609], [8.144, 1.029, 9.44], [1.816, 5.701, 9.768], [2.651, 1.291, 7.483], [3.554, 7.623, 13.507], [8.491, 9.6, 12.487], [4.674, 7.77, 12.457], [8.625, 1.405, 6.374], [7.329, 5.997, 15.621], [2.862, 2.906, 7.414], [1.826, 6.92, 8.767], [10.411, 3.842, 6.324], [5.512, 6.356, 12.316], [6.499, 3.457, 7.647], [7.624, 4.631, 7.691], [4.256, 3.054, 6.492], [7.015, 5.874, 6.867], [8.949, 10.359, 5.951], [6.022, 8.746, 12.626], [7.37, 8.236, 5.826], [9.288, 0.471, 12.148], [3.783, 0.12, 7.521], [2.861, 4.555, 10.146], [3.461, 9.398, 6.49], [7.53, 8.296, 12.192], [7.291, 8.768, 9.032], [8.755, 1.414, 8.017], [10.398, 3.476, 13.622], [9.014, 3.369, 12.896], [7.762, 3.859, 10.451], [8.521, 1.776, 12.803], [5.199, 4.906, 11.785], [2.096, 7.242, 5.62], [6.136, 8.044, 8.142], [7.091, 1.838, 5.888], [4.443, 3.856, 12.771], [9.135, 4.276, 7.237], [0.604, 6.722, 6.108], [6.324, 7.329, 6.678], [3.176, 3.6, 8.872], [2.638, 1.927, 12.636], [0.326, 0.44, 12.575], [7.394, 2.35, 9.96], [7.843, 4.937, 9.255], [9.776, 2.42, 5.742], [7.536, 8.107, 10.517], [1.735, 8.309, 9.615], [1.421, 3.504, 6.907], [3.222, 7.095, 7.943], [9.112, 3.856, 11.324], [3.409, 7.758, 6.465], [8.639, 8.682, 8.073], [8.215, 5.879, 14.307], [4.869, 7.239, 5.956], [4.085, 8.258, 10.955], [10.0, 7.893, 5.843], [8.78, 8.806, 6.424], [2.412, 10.315, 11.173], [7.026, 10.352, 9.28], [6.536, 4.137, 11.417], [2.847, 3.493, 12.905], [7.984, 4.364, 13.666], [2.185, 4.091, 11.536], [5.224, 0.85, 7.296], [3.758, 9.966, 8.982], [2.448, 4.034, 14.357], [4.327, 5.124, 10.442], [0.204, 5.249, 5.487], [0.657, 6.54, 7.725], [3.01, 9.189, 10.199], [5.748, 2.313, 6.775], [9.263, 0.61, 10.511], [3.639, -0.051, 16.481], [6.324, 2.406, 19.763], [7.857, 2.267, 23.382], [9.08, 1.926, 19.035], [7.15, 5.616, 17.752], [4.81, 3.886, 19.206], [10.343, 7.56, 19.208], [3.768, 5.676, 19.091], [8.989, 9.784, 18.75], [2.608, 5.772, 23.376], [4.778, 7.345, 19.337], [10.299, 2.27, 23.325], [1.033, 2.259, 19.736], [7.859, 5.766, 23.377], [2.601, 9.271, 23.38], [10.253, 7.523, 21.368], [9.004, 7.519, 22.955], [8.303, 8.889, 15.94], [6.417, 9.267, 21.855], [1.412, 0.286, 17.725], [9.005, 0.516, 22.957], [8.644, 4.516, 18.287], [7.53, 4.014, 21.566], [3.779, 9.015, 19.006], [6.7, 0.342, 17.526], [3.751, 0.518, 22.955], [5.003, 0.517, 21.37], [7.532, 0.515, 21.569], [3.34, 0.318, 18.363], [5.004, 7.516, 21.368], [3.751, 7.52, 22.952], [3.754, 4.019, 22.957], [7.389, 0.824, 19.28], [6.586, 9.308, 19.708], [0.653, 3.9, 17.238], [1.168, 5.772, 21.849], [9.827, 7.682, 16.095], [5.721, 4.268, 17.486], [6.417, 5.766, 21.854], [7.531, 7.518, 21.567], [5.003, 4.017, 21.372], [10.255, 0.518, 21.369], [0.905, 9.21, 19.799], [10.3, 5.771, 23.322], [10.304, 3.866, 19.092], [8.669, 7.252, 18.013], [3.883, 2.234, 18.584], [2.281, 7.522, 21.561], [2.282, 0.521, 21.564], [5.93, 7.444, 17.639], [6.416, 2.264, 21.855], [0.056, 0.512, 19.244], [1.165, 9.272, 21.85], [6.332, 5.775, 19.684], [7.336, 8.921, 17.677], [10.295, 9.272, 23.325], [1.168, 2.27, 21.852], [2.606, 2.271, 23.381], [9.773, 6.092, 14.783], [0.747, 7.575, 17.481], [1.012, 1.548, 15.316], [0.597, 8.824, 15.133], [5.042, 9.267, 23.323], [9.004, 4.015, 22.953], [5.048, 2.267, 23.329], [5.05, 5.771, 23.328], [7.853, 9.267, 23.388], [2.282, 4.02, 21.566], [0.551, 5.732, 19.666], [0.836, 3.422, 15.389], [10.254, 4.016, 21.367], [1.792, 10.29, 15.699], [2.598, 10.208, 13.828], [0.892, 7.253, 12.598], [5.439, 1.005, 11.931], [5.61, 2.145, 15.672], [3.366, 6.531, 16.152], [8.057, 7.007, 13.033]]}, "run_times": ["melt and quench of 2 cells with the learned potential PET-MAD, 64 runs (150 atoms): 2,106 to 4,467 s each on 4 vCPUs (AMD EPYC, Intel Xeon).", "r²SCAN relaxation, 127 runs (150 atoms): 109 to 1,030 s each on 16 vCPUs (AMD EPYC, Intel Xeon).", "HSE06 single point, 4 runs (150 atoms): 405 to 669 s each on 16 vCPUs (AMD EPYC, Intel Xeon)."]}